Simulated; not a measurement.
{"formula": "CsDyZnS3", "space_group": "Cmcm", "property": "Bader charges", "method": {"name": "r²SCAN+rVV10, with Bader's analysis of the density", "program": "our DFT code", "known_error": "In our tests on ten compounds of lanthanides with 4f in the core, our DFT code's charge on the lanthanide was 0.03 to 0.08 e higher than VASP's, and no other element's differed by more."}, "notes": ["A Bader charge is not an oxidation state: in a salt it's usually smaller, and in an alloy it also counts how the atoms share the space.", "Our own script averages the atoms' charges, and gives any maximum of the density on a bond between two like atoms of a non-metal or metalloid to those atoms.", "The remaining notes are on the crystal's structure and ground state.", "Dy is calculated as trivalent, with its 4f electrons held in the core, so their moment and levels are left out. Its PAW file is pslibrary's, regenerated with an added f projector that was set by agreement with VASP.", "The gap in r²SCAN+rVV10 is usually too narrow, but the 4f levels that are left out, above all Pr's and Tb's, can really lie inside a wide gap, and make the real one narrower still."], "structure": {"cell": {"a": 3.981, "b": 15.272, "c": 10.502}, "sites": [["Cs", "4c", 0, 0.2611, 0.25], ["Dy", "4a", 0, 0, 0], ["Zn", "4c", 0, 0.5413, 0.25], ["S", "4c", 0, 0.9498, 0.25], ["S", "8f", 0, 0.384, 0.56]], "relaxed_in": "r²SCAN+rVV10", "starting_structure": "a calculated one, made by putting other elements into a structure from the Materials Project or the Crystallography Open Database and relaxing it with the learned potential PET-OMat"}, "values": {"mean_charges_e": {"Cs": 0.83, "Dy": 1.96, "Zn": 0.86, "S": -1.21}, "mean_basin_volumes_Å3": {"Cs": 36.4, "Dy": 15.3, "Zn": 12.9, "S": 31.7}}, "ground_state": {"method": "r²SCAN+rVV10", "program": "our DFT code", "energy_above_hull_meV_per_atom": 0, "magnetic_order_without_4f_moments": "none"}, "run_times": {"this_property": ["Our DFT code, r²SCAN+rVV10 single point with Bader charges (12 atoms, 120 k-points): 56 s on 4 vCPUs (Intel Xeon)."]}}